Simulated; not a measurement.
{"formula": "BaSrSb", "space_group": "P4/nmm", "property": "Bader charges", "method": {"name": "r²SCAN+rVV10, with Bader's analysis of the density", "program": "our DFT code", "known_error": "In our tests on over 100 crystals, our DFT code's and VASP's mean charges of an element differed by 0.01 e in the median, and by about 0.3 e at most, in perchlorates, where our DFT code's match a calculation with all the electrons."}, "notes": ["A Bader charge is not an oxidation state: in a salt it's usually smaller, and in an alloy it also counts how the atoms share the space.", "Our own script averages the atoms' charges, and gives any maximum of the density on a bond between two like atoms of a non-metal or metalloid to those atoms.", "Electrons between the atoms, as in an electride, count as an atom's unless the density has a maximum there.", "The values leave out spin–orbit coupling."], "caution": "Some of these results are doubtful; see the notes after them.", "values": {"mean_charges_e": {"Ba": 1.16, "Sr": null, "Sb": -2.04}, "mean_basin_volumes_Å3": {"Ba": 34.2, "Sr": 23.8, "Sb": 58.2}, "electrons_outside_the_atoms_per_formula_unit": null}, "structure": {"origin_choice": 2, "cell": {"a": 5.062, "c": 9.386}, "sites": [["Ba", "2c", 0.25, 0.25, 0.356], ["Sr", "2a", 0.75, 0.25, 0], ["Sb", "2c", 0.25, 0.25, 0.7424]], "relaxed_in": "r²SCAN+rVV10", "starting_structure": "a calculated one from the Alexandria database"}, "ground_state": {"method": "r²SCAN+rVV10", "program": "our DFT code", "energy_above_hull_meV_per_atom": 51, "magnetic_order": "antiferromagnetic", "kind_of_order_is_decided_in_this_method": false}, "notes_on_the_results": {"notes": ["The density has maxima away from the nuclei, whose 0.25 electrons per formula unit belong to no atom.", "Some are so faint that a small change of the density could remove them. Sr has +1.13 e with them and about +0.93 without, so its charge is not settled.", "The basins leave out 3% of the cell, where the density is under 0.001 electrons per bohr³ or belongs to no atom.", "The remaining notes are on the crystal's structure and ground state.", "The crystal lies 51 meV per atom above another structure of this formula, one from our own calculations in space group I4/mmm.", "The magnetic order is undecided, since the lowest states are too close to rank with confidence. DFT often gives a metal weak moments that the real one lacks, so this one's may not be real.", "The ground state's bands, in r²SCAN+rVV10, touch or overlap only slightly, and that functional can close a real gap."]}, "run_times": {"this_property": ["Our DFT code, r²SCAN+rVV10 single point with Bader charges (12 atoms, 196 k-points, spin-polarised): 29 s on 16 vCPUs (AMD EPYC)."]}}